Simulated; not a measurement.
{"series": "The step along [1-10] between (110) terraces, on the (9 9 -2) faces of bcc crystals", "what_changes": "the crystal", "about": "These values are gathered from the members' own records, and the series may have further members that aren't given here. A pair of members is compared in the methods that have both. The methods disagree on it if two put it in opposite orders, each by more than any stated margin, and it's otherwise too close to tell if one is within that margin. Signs are counted likewise. A percentage is null where the mean size is within the margin. Agreement between methods doesn't show that they're right.", "quantities": [{"quantity": "the step's energy, in meV/Å", "methods_and_checks": ["Single points in VASP on PBEsol's structures, each stretched to the method's own bulk lattice, at 0 K and with no reconstruction. The slabs are about 18 Å thick, with 0.3 eV of smearing. The method missed our check against 13 measured step energies: r²SCAN+rVV10 was within 20% on Cu, Ag, Pt and Pb, but far off on TiN(111) and Nb(110). Its dipoles were 28% and 76% under two measured ones."], "members": [{"member": "Mo", "r²SCAN+rVV10": 195.2, "PBEsol": 184.8, "RPBE": 155.3, "LDA": 187.0}, {"member": "Ta", "r²SCAN+rVV10": 203.9, "PBEsol": 197.4, "RPBE": 168.9, "LDA": 201.4}, {"member": "W", "r²SCAN+rVV10": 252.1, "PBEsol": 238.6, "RPBE": 207.5, "LDA": 239.7}], "agreement": {"margin": 3.0, "all methods": {"on_each_member's_sign": {"agree": 3, "disagree": 0}, "on_each_pair's_order": {"agree": 3, "disagree": 0}}, "PBEsol against r²SCAN+rVV10": {"on_each_member's_sign": {"agree": 3, "disagree": 0}, "on_each_pair's_order": {"agree": 3, "disagree": 0}, "mean_difference": -10.1, "mean_absolute_difference_as_percent_of_the_mean_size": 4.7, "mean_absolute_difference_in_changes_between_members_as_percent_of_their_mean_size": 12.3}, "RPBE against r²SCAN+rVV10": {"on_each_member's_sign": {"agree": 3, "disagree": 0}, "on_each_pair's_order": {"agree": 3, "disagree": 0}, "mean_difference": -39.8, "mean_absolute_difference_as_percent_of_the_mean_size": 18.4, "mean_absolute_difference_in_changes_between_members_as_percent_of_their_mean_size": 16.9}, "LDA against r²SCAN+rVV10": {"on_each_member's_sign": {"agree": 3, "disagree": 0}, "on_each_pair's_order": {"agree": 3, "disagree": 0}, "mean_difference": -7.7, "mean_absolute_difference_as_percent_of_the_mean_size": 3.5, "mean_absolute_difference_in_changes_between_members_as_percent_of_their_mean_size": 17.4}}}, {"quantity": "the step's dipole, in debye for each period", "methods_and_checks": ["Single points in VASP on PBEsol's structures, each stretched to the method's own bulk lattice, at 0 K and with no reconstruction. The slabs are about 18 Å thick, with 0.3 eV of smearing. The method missed our check against 13 measured step energies: r²SCAN+rVV10 was within 20% on Cu, Ag, Pt and Pb, but far off on TiN(111) and Nb(110). Its dipoles were 28% and 76% under two measured ones."], "members": [{"member": "Mo", "r²SCAN+rVV10": 0.367, "PBEsol": 0.348, "RPBE": 0.337, "LDA": 0.339}, {"member": "Ta", "r²SCAN+rVV10": 0.703, "PBEsol": 0.599, "RPBE": 0.636, "LDA": 0.541}, {"member": "W", "r²SCAN+rVV10": 0.389, "PBEsol": 0.352, "RPBE": 0.351, "LDA": 0.336}], "agreement": {"margin": 0.02, "all methods": {"on_each_member's_sign": {"agree": 3, "disagree": 0}, "on_each_pair's_order": {"agree": 2, "disagree": 0, "too_close_to_tell": 1}}, "PBEsol against r²SCAN+rVV10": {"on_each_member's_sign": {"agree": 3, "disagree": 0}, "on_each_pair's_order": {"agree": 2, "disagree": 0, "too_close_to_tell": 1}, "mean_difference": -0.0533, "mean_absolute_difference_as_percent_of_the_mean_size": 11.0, "mean_absolute_difference_in_changes_between_members_as_percent_of_their_mean_size": 25.3}, "RPBE against r²SCAN+rVV10": {"on_each_member's_sign": {"agree": 3, "disagree": 0}, "on_each_pair's_order": {"agree": 2, "disagree": 0, "too_close_to_tell": 1}, "mean_difference": -0.045, "mean_absolute_difference_as_percent_of_the_mean_size": 9.3, "mean_absolute_difference_in_changes_between_members_as_percent_of_their_mean_size": 11.0}, "LDA against r²SCAN+rVV10": {"on_each_member's_sign": {"agree": 3, "disagree": 0}, "on_each_pair's_order": {"agree": 2, "disagree": 0, "too_close_to_tell": 1}, "mean_difference": -0.081, "mean_absolute_difference_as_percent_of_the_mean_size": 16.7, "mean_absolute_difference_in_changes_between_members_as_percent_of_their_mean_size": 39.9}}}]}